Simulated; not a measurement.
{"material": "HfRh₃ on Ga₂AsP(110)", "family": "metallic compounds on III–V and II–VI semiconductors", "design": {"semiconductor": "Ga2AsP", "face": "(110)", "contact": "HfRh3"}, "name": "HfRh₃ on Ga₂AsP(110)", "semiconductor": "Ga2AsP", "semiconductor_face": "(110)", "contact": "HfRh3", "contact_structure": "relaxed from COD 1537856", "contact_space_group": "Pm-3m", "spin": "none, so any magnetic order is left out", "terminating_element": null, "segregated_element": null, "method": "Periodic cells of alternating semiconductor and contact, each with two interfaces and its own orientation of the contact, which takes the strain. The learned potential PET-MAD chose each cell's endings and arrangement. Our DFT code then relaxed all but the semiconductor's middle in r²SCAN (PAW, 480 eV). A barrier joins r²SCAN's Fermi level to the bulk's HSE06 band edges through the electrostatic potential in that middle, with spin–orbit coupling in the valence edge. It and the interface energy are means of the cell's two interfaces. The interface energy is against the bulk semiconductor and the strained contact, whose strain energy is the learned potential's, at the chemical potentials given, which are in the middle of any range that is left free, and against the pure element for any added atoms. That with no reservoir has each cell at the potentials that favour it least, of those that the two crystals allow with the difference between the two mixed elements held as given. A relaxation has settled once its forces are under 0.12 eV/Å and the next step promises under 0.03 eV, or once they are under 0.35 eV/Å and two steps have gained under 0.03 eV.", "check_against_measurements": {"summary": "This method failed its comparison with measurements on such contacts. Against 47 published barriers of cleanly laid contacts on III–V crystals, nearly all pure metals and two on an antimony-covered face, it was 0.30 eV off (root mean square), and 0.19 eV too low on average. The difference between two contacts on one crystal was 0.22 eV off, which is worse than the 0.17 eV of predicting none, though the difference between two semiconductors under one metal did beat that. These compounds, the ordered alloys and interface energies are unchecked. So these values are this method's, and aren't known to be a real contact's.", "properties": {}}, "notes": ["arsenic's chemical potential is against its layers as r²SCAN relaxed them, which lie much further apart than in grey arsenic", "every interface is clean and at 0 K; the search lets the outer 3 to 4 Å of each crystal mix, which for a reactive metal can take up most or all of the contact, as that may be only 11 Å thick", "the search is short and can miss the lowest arrangement, and the barriers have no image lowering or band bending", "the k-mesh is shifted to leave out the zone's centre, so states at a band's very edge aren't sampled; a negative barrier means that the Fermi level lies in the band, and its size is rough", "VASP supplied the band edges' small steps from the k-mesh to the true extrema, and the spin–orbit shift", "the two mixed elements' chemical potentials differ as the energies of formation of GaAs and GaP do, or as nearly as the contact allows", "Ga₂AsP is an ordered crystal, which stands for the alloy with equal parts"], "caution": "Some of these results are doubtful; see the notes after them.", "electron_barrier_eV": 0.92, "hole_barrier_eV": 0.89, "hse06_band_gap_eV": 1.81, "interface_energy_J_per_m2": 0.11, "interface_energy_with_no_reservoir_J_per_m2": 0.49, "values_are": "means over the cells", "cells_without_a_result": 0, "barrier_standard_error_eV": 0.14, "barrier_standard_error_is": "from these cells' scatter", "chemical_potentials_against_the_elements_eV": {"Ga": -0.44, "As": -0.44, "P": -0.59, "Hf": -1.56, "Rh": -0.52}, "cells": [{"contact_face": "(110)", "contact_strains_percent": [0.4, 0.4], "area_angstrom2": 43.7, "formula": "As14Ga24Hf10P14Rh28", "electron_barrier_eV": 0.78, "hole_barrier_eV": 1.03, "interface_energy_J_per_m2": 0.0, "k_mesh": [4, 4, 1], "largest_force_eV_per_angstrom": 0.061, "relaxation_settled": true, "thickest_mixed_layer_angstrom": 0.5, "contact_atoms": 38, "contact_atoms_over_3.6_angstrom_from_the_semiconductors": 20, "structure_from_the_learned_potential": {"lattice_angstrom": [[3.93, 5.561, 0.0], [-3.93, 5.561, 0.0], [-1.978, 2.279, 38.179]], "species": ["Hf", "Hf", "Rh", "Rh", "Rh", "Rh", "Rh", "Rh", "Hf", "Hf", "Rh", "Rh", "P", "P", "Rh", "Rh", "Ga", "As", "Ga", "As", "P", "P", "Ga", "Ga", "Ga", "Ga", "As", "As", "Ga", "P", "Ga", "P", "As", "Ga", "As", "Ga", "Ga", "P", "Ga", "P", "As", "Ga", "As", "Ga", "Ga", "P", "Ga", "P", "As", "Ga", "As", "Ga", "Ga", "P", "Ga", "P", "As", "As", "Ga", "Ga", "Ga", "Ga", "P", "P", "As", "As", "Rh", "Rh", "Hf", "Hf", "Rh", "Rh", "Rh", "Rh", "Rh", "Rh", "Hf", "Hf", "Rh", "Rh", "Rh", "Rh", "Hf", "Hf", "Rh", "Rh", "Rh", "Rh", "Rh", "Rh"], "cartesian_positions_angstrom": [[0.003, 6.037, -17.554], [0.003, 0.476, -17.554], [0.006, 3.253, -17.522], [0.006, 8.815, -17.522], [-1.959, 4.646, -16.148], [1.971, 4.646, -16.148], [-1.961, 7.458, -16.128], [1.97, 7.458, -16.128], [0.004, 3.31, -14.873], [0.003, 8.872, -14.873], [0.004, 0.507, -14.697], [0.004, 6.068, -14.697], [1.969, 6.864, -13.815], [-1.962, 6.863, -13.814], [-1.963, 4.619, -13.36], [1.968, 4.62, -13.359], [-1.946, 8.108, -11.807], [0.01, 4.182, -11.855], [1.984, 8.108, -11.807], [0.01, 9.744, -11.855], [-1.958, 6.923, -9.801], [1.973, 6.923, -9.801], [0.008, 5.59, -9.841], [0.008, 11.151, -9.841], [-1.958, 8.299, -7.845], [1.972, 8.299, -7.845], [0.007, 4.165, -7.868], [0.007, 9.726, -7.868], [0.002, 0.044, -5.891], [-1.963, 6.946, -5.898], [0.002, 5.605, -5.891], [1.967, 6.946, -5.898], [0.0, 9.732, -3.931], [-1.965, 8.293, -3.931], [0.0, 4.171, -3.931], [1.965, 8.293, -3.931], [0.0, 0.049, -1.965], [-1.965, 6.951, -1.965], [0.0, 5.61, -1.965], [1.965, 6.951, -1.965], [0.0, 9.732, 0.0], [-1.965, 8.293, 0.0], [0.0, 4.171, 0.0], [1.965, 8.293, 0.0], [0.0, 0.049, 1.965], [-1.965, 6.951, 1.965], [0.0, 5.61, 1.965], [1.965, 6.951, 1.965], [0.0, 9.732, 3.931], [-1.965, 8.293, 3.931], [0.0, 4.171, 3.931], [1.965, 8.293, 3.931], [-0.004, 0.051, 5.868], [-1.969, 6.953, 5.928], [-0.004, 5.612, 5.868], [1.961, 6.953, 5.928], [-0.005, 9.724, 7.828], [-0.004, 4.162, 7.828], [-1.969, 8.287, 7.912], [1.961, 8.287, 7.912], [-0.008, 5.691, 9.698], [-0.008, 11.252, 9.698], [1.957, 7.02, 10.002], [-1.974, 7.02, 10.002], [-0.01, 3.82, 11.363], [-0.01, 9.381, 11.363], [1.955, 8.257, 12.045], [-1.976, 8.257, 12.045], [1.959, 5.623, 12.497], [-1.972, 5.623, 12.497], [-0.008, 1.401, 13.704], [-0.008, 6.962, 13.704], [-0.007, 9.76, 13.738], [-0.007, 4.199, 13.738], [-1.972, 5.535, 15.112], [1.958, 5.535, 15.112], [-1.974, 8.312, 15.126], [1.956, 8.312, 15.126], [-0.008, 9.691, 16.505], [-0.008, 4.13, 16.505], [-0.007, 6.921, 16.49], [-0.007, 1.36, 16.49], [-1.975, 5.534, 17.888], [1.955, 5.534, 17.888], [-1.972, 8.315, 17.875], [1.958, 8.315, 17.875], [-0.008, 6.923, 19.262], [-0.008, 1.362, 19.262], [-0.007, 4.138, 19.27], [-0.007, 9.699, 19.27]]}, "structure_relaxed_in_r2scan": {"lattice_angstrom": [[3.93, 5.561, 0.0], [-3.93, 5.561, 0.0], [-1.979, 2.305, 38.172]], "species": ["Hf", "Hf", "Rh", "Rh", "Rh", "Rh", "Rh", "Rh", "Hf", "Hf", "Rh", "Rh", "P", "P", "Rh", "Rh", "Ga", "As", "Ga", "As", "P", "P", "Ga", "Ga", "Ga", "Ga", "As", "As", "Ga", "P", "Ga", "P", "As", "Ga", "As", "Ga", "Ga", "P", "Ga", "P", "As", "Ga", "As", "Ga", "Ga", "P", "Ga", "P", "As", "Ga", "As", "Ga", "Ga", "P", "Ga", "P", "As", "As", "Ga", "Ga", "Ga", "Ga", "P", "P", "As", "As", "Rh", "Rh", "Hf", "Hf", "Rh", "Rh", "Rh", "Rh", "Rh", "Rh", "Hf", "Hf", "Rh", "Rh", "Rh", "Rh", "Hf", "Hf", "Rh", "Rh", "Rh", "Rh", "Rh", "Rh"], "cartesian_positions_angstrom": [[0.006, 6.002, -17.561], [0.006, 0.441, -17.561], [0.006, 3.213, -17.504], [0.006, 8.774, -17.504], [-1.959, 4.632, -16.13], [1.971, 4.632, -16.13], [-1.959, 7.42, -16.109], [1.971, 7.42, -16.109], [0.006, 3.3, -14.868], [0.006, 8.861, -14.868], [0.006, 0.456, -14.698], [0.006, 6.017, -14.698], [1.97, 6.891, -13.842], [-1.96, 6.891, -13.842], [-1.958, 4.653, -13.332], [1.972, 4.653, -13.332], [-1.958, 8.127, -11.816], [0.006, 4.212, -11.836], [1.972, 8.127, -11.816], [0.006, 9.773, -11.836], [-1.96, 6.943, -9.795], [1.97, 6.943, -9.795], [0.005, 5.608, -9.837], [0.005, 11.17, -9.837], [-1.96, 8.304, -7.85], [1.97, 8.304, -7.85], [0.005, 4.179, -7.866], [0.005, 9.74, -7.866], [0.003, 0.046, -5.896], [-1.962, 6.956, -5.896], [0.003, 5.607, -5.896], [1.968, 6.956, -5.896], [0.0, 9.732, -3.931], [-1.965, 8.293, -3.931], [0.0, 4.171, -3.931], [1.965, 8.293, -3.931], [0.0, 0.049, -1.965], [-1.965, 6.951, -1.965], [0.0, 5.61, -1.965], [1.965, 6.951, -1.965], [0.0, 9.732, 0.0], [-1.965, 8.293, 0.0], [0.0, 4.171, 0.0], [1.965, 8.293, 0.0], [0.0, 0.049, 1.965], [-1.965, 6.951, 1.965], [0.0, 5.61, 1.965], [1.965, 6.951, 1.965], [0.0, 9.732, 3.931], [-1.965, 8.293, 3.931], [0.0, 4.171, 3.931], [1.965, 8.293, 3.931], [-0.002, 0.06, 5.873], [-1.968, 6.965, 5.916], [-0.002, 5.621, 5.873], [1.963, 6.965, 5.916], [-0.004, 9.752, 7.826], [-0.004, 4.191, 7.826], [-1.97, 8.305, 7.914], [1.961, 8.305, 7.914], [-0.007, 5.717, 9.717], [-0.007, 11.278, 9.717], [1.959, 7.044, 9.978], [-1.972, 7.044, 9.978], [-0.008, 3.858, 11.357], [-0.008, 9.419, 11.357], [1.957, 8.258, 12.059], [-1.973, 8.258, 12.059], [1.957, 5.621, 12.503], [-1.973, 5.621, 12.503], [-0.008, 1.402, 13.693], [-0.008, 6.963, 13.693], [-0.007, 9.716, 13.734], [-0.007, 4.155, 13.734], [-1.973, 5.514, 15.106], [1.958, 5.514, 15.106], [-1.973, 8.291, 15.14], [1.957, 8.291, 15.14], [-0.008, 9.684, 16.532], [-0.008, 4.123, 16.532], [-0.008, 6.895, 16.503], [-0.008, 1.334, 16.503], [-1.973, 5.509, 17.884], [1.957, 5.509, 17.884], [-1.973, 8.284, 17.869], [1.957, 8.284, 17.869], [-0.008, 6.902, 19.248], [-0.008, 1.341, 19.248], [-0.008, 4.14, 19.258], [-0.008, 9.701, 19.258]]}}, {"contact_face": "(110)", "contact_strains_percent": [0.4, 0.4], "area_angstrom2": 65.6, "formula": "As21Ga45Hf13P24Rh43", "electron_barrier_eV": 1.06, "hole_barrier_eV": 0.75, "interface_energy_J_per_m2": 0.21, "k_mesh": [4, 4, 1], "largest_force_eV_per_angstrom": 0.055, "relaxation_settled": true, "thickest_mixed_layer_angstrom": 2.2, "contact_atoms": 56, "contact_atoms_over_3.6_angstrom_from_the_semiconductors": 23, "structure_from_the_learned_potential": {"lattice_angstrom": [[3.93, 5.561, 0.0], [-7.861, 5.561, 0.0], [0.633, 2.258, 41.452]], "species": ["Rh", "Rh", "Rh", "Rh", "Rh", "Rh", "Hf", "Hf", "Hf", "Rh", "Rh", "Rh", "P", "P", "Ga", "Ga", "Rh", "Rh", "Rh", "Rh", "Rh", "Ga", "P", "Hf", "Rh", "Ga", "As", "As", "Ga", "As", "Ga", "P", "P", "P", "Ga", "Ga", "Ga", "Ga", "Ga", "Ga", "As", "As", "As", "Ga", "P", "Ga", "P", "Ga", "P", "As", "Ga", "As", "Ga", "As", "Ga", "Ga", "P", "Ga", "P", "Ga", "P", "As", "Ga", "As", "Ga", "As", "Ga", "Ga", "P", "Ga", "P", "Ga", "P", "As", "Ga", "As", "Ga", "As", "Ga", "Ga", "P", "Ga", "P", "Ga", "P", "As", "As", "As", "Ga", "Ga", "Ga", "Ga", "Ga", "P", "Ga", "P", "P", "As", "Ga", "Ga", "As", "Ga", "As", "Ga", "Rh", "P", "Rh", "P", "Ga", "P", "Rh", "Rh", "Rh", "Rh", "Rh", "Ga", "Rh", "Hf", "Rh", "Rh", "Hf", "Hf", "Rh", "Rh", "Rh", "Rh", "Rh", "Rh", "Hf", "Hf", "Hf", "Rh", "Rh", "Rh", "Rh", "Rh", "Rh", "Rh", "Rh", "Rh", "Hf", "Hf", "Hf", "Rh", "Rh", "Rh"], "cartesian_positions_angstrom": [[-3.091, 9.52, -17.76], [-5.699, 8.539, -17.747], [0.803, 6.708, -17.774], [-0.48, 2.036, -17.721], [-4.404, 4.892, -17.734], [-1.764, 5.805, -17.696], [-1.153, 8.151, -16.595], [0.189, 4.27, -16.491], [-6.392, 6.295, -16.387], [2.746, 5.313, -16.257], [-2.42, 3.491, -16.243], [-3.708, 7.132, -16.217], [1.259, 6.948, -15.504], [-3.526, 9.337, -15.466], [-4.108, 4.848, -15.12], [-1.685, 5.87, -15.032], [-5.67, 8.544, -14.92], [-0.548, 2.045, -14.752], [-0.408, 7.885, -14.029], [0.702, 5.289, -13.934], [-6.081, 4.578, -13.681], [3.135, 5.244, -13.623], [-6.53, 6.901, -13.56], [-3.721, 7.297, -13.496], [-2.003, 4.052, -13.367], [1.627, 7.331, -12.52], [-3.895, 4.901, -12.082], [-0.164, 4.344, -11.87], [-1.45, 8.335, -11.834], [-3.937, 9.44, -11.689], [1.582, 2.654, -11.596], [1.98, 6.901, -10.03], [-1.855, 7.099, -9.803], [-5.976, 6.886, -9.69], [0.006, 5.632, -9.8], [-3.879, 5.784, -9.802], [-3.983, 11.058, -9.766], [-1.95, 2.701, -7.994], [-5.942, 8.261, -7.77], [-1.921, 8.375, -7.819], [-3.867, 4.218, -7.922], [-0.012, 4.159, -7.867], [-3.966, 9.678, -7.794], [-3.895, 5.607, -5.902], [-1.942, 6.97, -5.898], [-0.03, 0.052, -5.877], [-5.9, 6.909, -5.852], [0.0, 5.603, -5.898], [1.953, 6.968, -5.953], [-3.93, 4.171, -3.931], [-1.965, 8.293, -3.931], [-3.93, 9.732, -3.931], [-5.896, 8.293, -3.931], [0.0, 4.171, -3.931], [-1.965, 2.732, -3.931], [-3.93, 5.61, -1.965], [-1.965, 6.951, -1.965], [0.0, 0.049, -1.965], [-5.896, 6.951, -1.965], [0.0, 5.61, -1.965], [1.965, 6.951, -1.965], [-3.93, 4.171, 0.0], [-1.965, 8.293, 0.0], [-3.93, 9.732, 0.0], [-5.896, 8.293, 0.0], [0.0, 4.171, 0.0], [-1.965, 2.732, 0.0], [-3.93, 5.61, 1.965], [-1.965, 6.951, 1.965], [0.0, 0.049, 1.965], [-5.896, 6.951, 1.965], [0.0, 5.61, 1.965], [1.965, 6.951, 1.965], [-3.93, 4.171, 3.931], [-1.965, 8.293, 3.931], [-3.93, 9.732, 3.931], [-5.896, 8.293, 3.931], [0.0, 4.171, 3.931], [-1.965, 2.732, 3.931], [-3.934, 5.592, 5.91], [-1.968, 6.935, 5.883], [-0.011, 0.056, 5.872], [-5.897, 6.94, 5.89], [0.003, 5.603, 5.902], [1.957, 6.965, 5.915], [-3.936, 9.732, 7.812], [0.012, 4.15, 7.876], [-3.957, 4.173, 7.908], [-1.976, 8.283, 7.831], [-5.883, 8.28, 7.848], [-1.984, 2.748, 7.896], [-3.94, 11.188, 9.749], [0.031, 5.63, 9.8], [-1.977, 6.892, 9.763], [-3.958, 5.578, 9.921], [-5.918, 6.963, 9.841], [1.981, 6.986, 9.886], [-3.958, 9.644, 11.598], [-1.972, 8.239, 11.678], [1.783, 2.864, 11.712], [-3.965, 4.141, 11.928], [-1.935, 2.741, 11.901], [-0.139, 4.469, 11.979], [-3.66, 11.109, 13.458], [0.212, 2.559, 13.648], [-2.046, 7.107, 13.754], [-0.106, 5.918, 13.946], [1.88, 7.098, 14.189], [-4.489, 4.829, 14.271], [-5.485, 8.434, 14.563], [-3.742, 7.099, 15.234], [2.573, 5.159, 15.272], [-6.316, 6.226, 15.345], [-2.272, 3.438, 15.39], [-0.984, 8.135, 15.418], [0.209, 4.279, 15.693], [0.794, 6.671, 16.708], [-3.101, 9.45, 16.74], [-4.382, 4.836, 16.759], [-5.761, 8.46, 16.811], [-0.532, 1.856, 16.861], [-1.831, 5.842, 16.884], [2.755, 5.207, 18.149], [-3.776, 7.148, 18.163], [-6.387, 6.165, 18.159], [-2.452, 3.418, 18.148], [-1.162, 8.086, 18.173], [0.127, 4.31, 18.199], [-5.755, 8.499, 19.615], [0.802, 6.648, 19.512], [-4.424, 4.812, 19.524], [-3.122, 9.437, 19.525], [-0.503, 1.996, 19.542], [-1.811, 5.737, 19.551], [-6.406, 6.183, 20.919], [0.139, 4.33, 20.958], [-1.15, 8.042, 20.937], [-3.777, 7.125, 20.93], [2.774, 5.252, 20.93], [-2.466, 3.406, 20.896], [-0.514, 2.015, 22.288], [-1.81, 5.742, 22.321], [-3.117, 9.427, 22.278], [-5.743, 8.508, 22.347], [0.813, 6.647, 22.302], [-4.428, 4.808, 22.261]]}, "structure_relaxed_in_r2scan": {"lattice_angstrom": [[3.93, 5.561, 0.0], [-7.861, 5.561, 0.0], [0.623, 2.244, 41.44]], "species": ["Rh", "Rh", "Rh", "Rh", "Rh", "Rh", "Hf", "Hf", "Hf", "Rh", "Rh", "Rh", "P", "P", "Ga", "Ga", "Rh", "Rh", "Rh", "Rh", "Rh", "Ga", "P", "Hf", "Rh", "Ga", "As", "As", "Ga", "As", "Ga", "P", "P", "P", "Ga", "Ga", "Ga", "Ga", "Ga", "Ga", "As", "As", "As", "Ga", "P", "Ga", "P", "Ga", "P", "As", "Ga", "As", "Ga", "As", "Ga", "Ga", "P", "Ga", "P", "Ga", "P", "As", "Ga", "As", "Ga", "As", "Ga", "Ga", "P", "Ga", "P", "Ga", "P", "As", "Ga", "As", "Ga", "As", "Ga", "Ga", "P", "Ga", "P", "Ga", "P", "As", "As", "As", "Ga", "Ga", "Ga", "Ga", "Ga", "P", "Ga", "P", "P", "As", "Ga", "Ga", "As", "Ga", "As", "Ga", "Rh", "P", "Rh", "P", "Ga", "P", "Rh", "Rh", "Rh", "Rh", "Rh", "Ga", "Rh", "Hf", "Rh", "Rh", "Hf", "Hf", "Rh", "Rh", "Rh", "Rh", "Rh", "Rh", "Hf", "Hf", "Hf", "Rh", "Rh", "Rh", "Rh", "Rh", "Rh", "Rh", "Rh", "Rh", "Hf", "Hf", "Hf", "Rh", "Rh", "Rh"], "cartesian_positions_angstrom": [[-3.106, 9.528, -17.754], [-5.684, 8.558, -17.74], [0.828, 6.726, -17.775], [-0.469, 2.044, -17.713], [-4.391, 4.9, -17.724], [-1.768, 5.815, -17.718], [-1.141, 8.148, -16.593], [0.193, 4.306, -16.505], [-6.386, 6.307, -16.376], [2.757, 5.329, -16.255], [-2.398, 3.493, -16.267], [-3.72, 7.152, -16.224], [1.232, 6.952, -15.509], [-3.51, 9.357, -15.474], [-4.115, 4.845, -15.129], [-1.7, 5.847, -15.064], [-5.67, 8.581, -14.936], [-0.547, 2.073, -14.754], [-0.424, 7.9, -14.018], [0.71, 5.275, -13.947], [-6.086, 4.582, -13.669], [3.136, 5.258, -13.598], [-6.513, 6.931, -13.565], [-3.672, 7.286, -13.544], [-2.033, 4.08, -13.356], [1.6, 7.356, -12.496], [-3.947, 4.89, -12.099], [-0.141, 4.318, -11.891], [-1.524, 8.324, -11.818], [-3.961, 9.426, -11.666], [1.597, 2.621, -11.568], [1.974, 6.91, -10.005], [-1.854, 7.078, -9.786], [-5.968, 6.866, -9.663], [0.008, 5.614, -9.822], [-3.88, 5.768, -9.813], [-3.989, 11.062, -9.768], [-1.95, 2.684, -7.983], [-5.94, 8.255, -7.768], [-1.917, 8.367, -7.819], [-3.86, 4.213, -7.913], [-0.01, 4.155, -7.874], [-3.964, 9.676, -7.797], [-3.894, 5.608, -5.906], [-1.939, 6.97, -5.891], [-0.028, 0.048, -5.884], [-5.896, 6.91, -5.846], [0.003, 5.6, -5.907], [1.956, 6.966, -5.937], [-3.93, 4.171, -3.931], [-1.965, 8.293, -3.931], [-3.93, 9.732, -3.931], [-5.896, 8.293, -3.931], [0.0, 4.171, -3.931], [-1.965, 2.732, -3.931], [-3.93, 5.61, -1.965], [-1.965, 6.951, -1.965], [0.0, 0.049, -1.965], [-5.896, 6.951, -1.965], [0.0, 5.61, -1.965], [1.965, 6.951, -1.965], [-3.93, 4.171, 0.0], [-1.965, 8.293, 0.0], [-3.93, 9.732, 0.0], [-5.896, 8.293, 0.0], [0.0, 4.171, 0.0], [-1.965, 2.732, 0.0], [-3.93, 5.61, 1.965], [-1.965, 6.951, 1.965], [0.0, 0.049, 1.965], [-5.896, 6.951, 1.965], [0.0, 5.61, 1.965], [1.965, 6.951, 1.965], [-3.93, 4.171, 3.931], [-1.965, 8.293, 3.931], [-3.93, 9.732, 3.931], [-5.896, 8.293, 3.931], [0.0, 4.171, 3.931], [-1.965, 2.732, 3.931], [-3.933, 5.591, 5.915], [-1.967, 6.94, 5.884], [-0.01, 0.056, 5.877], [-5.894, 6.942, 5.885], [0.004, 5.604, 5.904], [1.96, 6.966, 5.911], [-3.933, 9.728, 7.816], [0.016, 4.153, 7.871], [-3.951, 4.172, 7.908], [-1.975, 8.28, 7.836], [-5.884, 8.272, 7.847], [-1.977, 2.745, 7.892], [-3.935, 11.185, 9.748], [0.041, 5.628, 9.802], [-1.972, 6.894, 9.76], [-3.95, 5.578, 9.923], [-5.909, 6.956, 9.829], [1.99, 6.984, 9.87], [-3.952, 9.655, 11.622], [-1.972, 8.232, 11.676], [1.772, 2.891, 11.682], [-3.955, 4.128, 11.923], [-1.918, 2.74, 11.899], [-0.143, 4.494, 11.981], [-3.672, 11.145, 13.467], [0.28, 2.588, 13.657], [-2.039, 7.069, 13.756], [-0.082, 5.952, 13.956], [1.923, 7.105, 14.151], [-4.504, 4.848, 14.259], [-5.452, 8.436, 14.599], [-3.733, 7.106, 15.219], [2.573, 5.178, 15.28], [-6.31, 6.242, 15.343], [-2.29, 3.44, 15.357], [-0.988, 8.141, 15.403], [0.219, 4.294, 15.682], [0.775, 6.685, 16.682], [-3.094, 9.473, 16.768], [-4.374, 4.844, 16.754], [-5.758, 8.47, 16.829], [-0.53, 1.865, 16.842], [-1.847, 5.825, 16.895], [2.729, 5.218, 18.132], [-3.792, 7.136, 18.157], [-6.387, 6.179, 18.155], [-2.451, 3.414, 18.132], [-1.166, 8.089, 18.146], [0.144, 4.323, 18.198], [-5.751, 8.496, 19.632], [0.802, 6.657, 19.512], [-4.43, 4.809, 19.526], [-3.135, 9.436, 19.527], [-0.506, 2.007, 19.528], [-1.814, 5.734, 19.548], [-6.405, 6.18, 20.891], [0.138, 4.335, 20.946], [-1.156, 8.051, 20.902], [-3.784, 7.111, 20.922], [2.764, 5.254, 20.921], [-2.478, 3.406, 20.871], [-0.51, 2.016, 22.262], [-1.812, 5.741, 22.308], [-3.123, 9.422, 22.259], [-5.741, 8.5, 22.339], [0.81, 6.653, 22.282], [-4.44, 4.809, 22.267]]}}], "notes_on_the_results": {"notes": ["in cell 1 the two interfaces together are rich in the semiconductor's anions, as the search could choose among a face's endings and add atoms; a real contact with fewer to draw on could have another barrier", "in 1 of its 2 cells the two crystals have mixed, so the interface isn't abrupt: the barrier there is that of the mixed layer found, and not of the contact's own crystal and face, and the interface energy includes the heat of that reaction, as far as this thin cell and short search let it go", "the search could add or remove atoms at the chemical potentials given, as if from a reservoir, and the interface energy includes what that gained; had the two crystals been their only source, with pure elements left over or the alloy's proportions shifted, the same cells would give 0.49 J/m², or less if those elements reacted in turn"]}, "run_times": ["structure search with the learned potential PET-MAD, 4 runs (90 to 202 atoms): 376 to 984 s each on 16 vCPUs (AMD EPYC, Intel Xeon).", "r²SCAN relaxation in our DFT code, 2 runs (90 to 146 atoms): 58 to 147 s each on 16 vCPUs (AMD EPYC).", "r²SCAN single point in our DFT code (90 atoms): 315 s on 16 vCPUs (AMD EPYC).", "r²SCAN single point in our DFT code (146 atoms): 405 s on 16 vCPUs (Intel Xeon)."]}